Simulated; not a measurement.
{"formula": "Ba2GeSb2", "space_group": "C2/m", "property": "electric field gradients and quadrupole couplings", "method": {"name": "r²SCAN+rVV10", "program": "dft", "known_error": "These runs use's own PAW data, which differ from the ground state's."}, "notes": ["The gradients are for atoms at rest. Vzz is the tensor's principal value of largest size. A coupling is the size of eQVzz/h, for the isotope's tabulated quadrupole moment Q (Stone, IAEA, INDC(NDS)-0833, 2021). A site's number counts its element's sites in the structure's order.", "Spin–orbit coupling is left out, which can move the gradients at and beside Sb. In our tests it moved some heavy elements' by next to nothing, and Bi's in Bi₂Se₃ by over half.", "The remaining notes are on the crystal's structure and ground state.", "The ground state's two gaps alone don't show whether spin–orbit coupling has inverted the bands."], "caution": "Some of these results are doubtful; see the notes after them.", "structure": {"cell": {"a": 12.851, "b": 4.489, "c": 13.074, "beta": 112.3}, "sites": [["Ba", "4i", 0.0822, 0, 0.4113], ["Ba", "4i", 0.3206, 0, 0.8544], ["Ge", "4i", 0.4536, 0, 0.2322], ["Sb", "4i", 0.0718, 0, 0.8994], ["Sb", "4i", 0.3289, 0, 0.3575]], "relaxed_in": "r²SCAN+rVV10", "starting_structure": "a calculated one from the Alexandria database"}, "values": {"sites": {"Ba1": {"Vzz_1e21_V_per_m2": 6.43, "asymmetry": 0.26, "isotope": "137Ba", "quadrupole_coupling_size_MHz": 36.7, "highest_NQR_line_MHz": 18.5}, "Ba2": {"Vzz_1e21_V_per_m2": -1.62, "asymmetry": 0.04, "isotope": "137Ba", "quadrupole_coupling_size_MHz": 9.27, "highest_NQR_line_MHz": 4.64}, "Ge": {"Vzz_1e21_V_per_m2": -7.49, "asymmetry": 0.01, "isotope": "73Ge", "quadrupole_coupling_size_MHz": 35.5, "highest_NQR_line_MHz": 5.91}, "Sb1": {"Vzz_1e21_V_per_m2": -32.9, "asymmetry": 0.54, "Vzz_axis": "at 84° to its shortest bond (to Ge)", "isotope": "121Sb", "quadrupole_coupling_size_MHz": 432, "highest_NQR_line_MHz": 123}, "Sb2": {"Vzz_1e21_V_per_m2": 29.4, "asymmetry": 0.17, "Vzz_axis": "towards a neighbouring Ge", "isotope": "121Sb", "quadrupole_coupling_size_MHz": 386, "highest_NQR_line_MHz": 115}}}, "ground_state": {"method": "r²SCAN+rVV10", "program": "dft", "energy_above_hull_meV_per_atom": 57, "magnetic_order": "none"}, "notes_on_the_results": {"notes": ["By Löwdin's projections in the DFT code, Sb1's p orbital along the axis of Vzz holds 1.41 electrons, and the two across it 1.06 each on average; Sb2's p orbital along the axis of Vzz holds 1.02 electrons, and the two across it 1.36 each on average. These counts move charge from anions to cations, so they compare only between sites with like neighbours, and to about 0.03 electron. In our tests such counts followed large changes of a gradient, but not always those of about 10%.", "At Ba1, Ba2 and Ge, a coarser mesh of k-points may change the gradient by up to a quarter, or by 0.04 × 10²¹ V/m² where it is small.", "The remaining notes are on the crystal's structure and ground state.", "The crystal lies 57 meV per atom above another structure of this formula, one built by analogy with a form of Ba₂GeAs₂, in space group P2_1/c.", "The ground state's bands, in r²SCAN+rVV10, touch or overlap only slightly, and that functional can close a real gap."]}, "run_times": {"this_property": ["r²SCAN+rVV10 single point with electric field gradients (10 atoms, 1,152 k-points): 44 s on 16 vCPUs (Intel Xeon).", "r²SCAN+rVV10 single point with electric field gradients on a coarser k-mesh as a check (10 atoms, 540 k-points): 3.2 min on 4 vCPUs (Intel Xeon).", "r²SCAN+rVV10 single point (10 atoms, 135 k-points): 18 s on 16 vCPUs (Intel Xeon).", "Together these used 29 vCPU-minutes."]}}